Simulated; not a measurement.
{"formula": "La4AuAl12", "space_group": "Im-3m", "property": "optical response and colour of a metal", "method": {"name": "r²SCAN", "program": "dft", "known_error": "In our tests on 21 metals, its reflectance near 633 nm missed the measured one by 4 percentage points in the median, but by 19 to 28 in copper, TiN and AuAl₂, and in an earlier test by 38 in VN."}, "notes": ["The spectrum is that of independent particles, without local fields or spin–orbit coupling. The free electrons' damping isn't calculated, but taken as 0.1 eV. The transitions between bands are smeared by 0.1 eV, and their lifetimes, which would smooth peaks and dips, are left out.", "A reflectance is a flat surface's at normal incidence, and the colour is that of its mirror reflection in daylight. They and ε are means over polarisations. The film is free-standing and has that mean ε, and the sunlight is AM1.5G. The sphere is far smaller than the wavelength, and a value for a range is a mean over photon energy.", "r²SCAN misplaces the f levels of La, so the transitions from or to them are unreliable.", "The lowest plasmon is taken as the first energy at which ε₁ rises through zero with an ε₂ under 2, or under 5 if that zero is sharp. The strongest peak of energy loss can lie far higher. Over 8 eV ε₁ often grazes zero, so the plasmon can be many eV wide, and another zero could have counted. Its energy hasn't been tested against measurement."], "structure": {"cell": {"a": 8.962}, "sites": [["La", "8c", 0.25, 0.25, 0.25], ["Au", "2a", 0, 0, 0], ["Al", "12d", 0.25, 0, 0.5], ["Al", "12e", 0.3043, 0, 0]], "relaxed_in": "r²SCAN", "starting_structure": "a guess, made by putting other elements into a known structure and scaling its cell"}, "values": {"unscreened_plasma_energy_of_free_electrons_eV": 3.54, "lowest_plasmon_eV": 13.66, "interband_onset_eV": null, "reflectance_percent": {"450 nm": 62, "550 nm": 65, "633 nm": 62, "650 nm": 63}, "permittivity_at_633_nm": {"ε1": -4.5, "ε2": 30}, "interband_ε2": {"0.5 eV": 72, "0.75 eV": 44, "1 eV": 46, "1.25 eV": 38, "1.5 eV": 33, "2 eV": 29, "3 eV": 16, "5 eV": 7.6}, "plasmonic_quality_−ε1/ε2_at_633_nm": 0.15, "colour_CIELAB": {"L*": 84, "a*": -3, "b*": 1, "C*": 3}, "sunlight_absorbed_by_an_opaque_piece_percent": 35, "daylight_through_a_10_nm_film_percent": 15, "absorption_of_a_small_sphere_in_water_um2_per_um3": {"400 to 700 nm": 12, "700 to 1350 nm": 3.9}, "mean_interband_ε2_from_800_to_2500_nm": 44}, "ground_state": {"method": "r²SCAN", "program": "dft", "energy_above_hull_meV_per_atom": 93, "magnetic_order": "none"}, "notes_on_the_results": {"notes": ["The mean ε₁ first rises through zero at 0.82 eV, but with an ε₂ of 48 that is too damped to count as a plasmon. The lowest zero that is sharp, or has little loss, is the plasmon at 13.66 eV.", "Up to 8 eV, the mean ε₂ of the transitions between bands has a local peak of 8.8 at 5.4 eV. It is already over 1 at 0.3 eV, the lowest energy that is looked at, so no onset is given. A clear window, in which it stays under 1 just above the plasmon, is looked for only where the plasmon lies under 5 eV.", "Between 0.5 and 5 eV, a small sphere of it in water absorbs with its most prominent peak at 4.34 eV, where its cross-section for each volume is 80 μm² per μm³ and ε is −3.1 + 5.8i. The sphere's plasmon needs ε₁ near −3.5 and a small ε₂."]}, "run_times": {"this_property": ["r²SCAN single point with independent-particle optics (17 atoms, 6×6×6 k-mesh, 201 bands, k·p interpolation between the k-points): 90 s on 4 vCPUs (AMD EPYC)."]}}